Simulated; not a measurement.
{"formula": "MnNi4Rh", "space_group": "C2/m", "property": "magnetocrystalline anisotropy and orbital moments", "method": {"name": "r²SCAN with spin–orbit coupling, in the projected form, by second variation, summed by tetrahedra", "program": "dft", "known_error": "On 20 ferromagnetic metals in our tests, given their measured structures and orders, it had the measured easy direction for 16 and the anisotropy constant within a factor of two for 10, but another order can reverse its sign. r²SCAN has no unique form for spins that can tilt. On 60 random magnets with small cells, in the DFT code but with smearing, older PAW data and coarser k-meshes, the spin–orbit part in its multicollinear form, which we trust less, differed from the projected form's by a median of 21%, and had the other sign for 6. In the projected form, second variation came within 10% of self-consistent runs for 56 of the 58 of those that had both."}, "notes": ["The anisotropy field is 2K/M, the magnetic hardness is √(K/μ₀M²), and the bound on the energy product is for a coercivity as large as that field.", "The anisotropy is for 0 K, and includes the dipolar energy. We haven't tested the orbital moments against measurements.", "An element's sites are numbered as they come in the structure.", "The remaining notes are on the crystal's structure and ground state.", "r²SCAN can give a metal moments that are too large, or that the real one lacks, and can choose the wrong order."], "caution": "Some of these results are doubtful; see the notes after them.", "structure": {"cell": {"a": 8.799, "b": 5.09, "c": 6.267, "beta": 91.27}, "sites": [["Mn", "4i", 0.0942, 0, 0.3313], ["Ni", "4g", 0, 0.2525, 0], ["Ni", "4i", 0.2495, 0, 0.9969], ["Ni", "8j", 0.1606, 0.2456, 0.68], ["Rh", "4i", 0.4104, 0, 0.6609]], "relaxed_in": "r²SCAN", "starting_structure": "a calculated one from the Alexandria database"}, "values": {"anisotropy_constant_MJ_per_m3": 0.087, "anisotropy_energy_meV_per_magnetic_atom": 0.0076, "easy_axis": "b", "hard_axis": "[203]", "direction_is_clear_of_the_k_point_error": true, "anisotropy_field_T": 0.18, "magnetic_hardness_parameter": 0.27, "bound_on_the_energy_product_kJ_per_m3": 148, "spin_magnetisation_T": 1.22, "orbital_moments_μB": {"spins along b": {"Mn": 0.013, "Ni1": 0.048, "Ni2": 0.059, "Ni3": 0.043, "Rh": 0.054}, "spins along [3 0 −4]": {"Mn": 0.02, "Ni1": 0.049, "Ni2": 0.06, "Ni3": 0.04, "Rh": 0.033}}}, "ground_state": {"method": "r²SCAN", "program": "dft", "energy_above_hull_meV_per_atom": 45, "magnetic_order": "ferromagnetic"}, "notes_on_the_results": {"notes": ["Spin–orbit coupling is added to the collinear state by second variation. In r²SCAN the spin moments within atomic spheres are Mn 3.64, Ni1 0.83, Ni2 0.89, Ni3 0.78, Rh 0.66 μB. The magnetic atoms are taken to be those of Mn, Ni1, Ni2 and Ni3.", "The easiest direction is b. Spins along [3 0 −4] cost 0.0076 meV per magnetic atom more, and along [203], the hardest, 0.0530. The barrier between the first two is K = 0.087 MJ/m³, to within about 0.038 from the k-points and how they are summed.", "In meV per magnetic atom, the energy along [3 0 −4] less that along b is made of +0.0094 from spin–orbit coupling in second variation with smearing, +0.0048 from removing the smearing and −0.0066 from the dipolar fields between the atoms (without a sample's shape). Half the change in each element's spin–orbit energy is Mn −0.0147, Ni +0.0572, Rh −0.0335. That splits what two elements cause together equally between them, and would add up to the first part if second order were exact. The shares leave out what removing the smearing adds, so they are at best a rough guide to which element causes the anisotropy.", "Orbital moments are means over a site's atoms, projected on orthogonalised (Löwdin) atomic orbitals, in second variation, and positive where parallel to the atom's spin.", "The elements' parts nearly cancel, so second variation may be far off a self-consistent result.", "The dipolar part is summed over the spin density of the run without spin–orbit coupling. It leaves out each atom's field on itself, taking an atom to be all the points that lie nearest to it. With touching spheres as the atoms, it would be −0.0067 meV per magnetic atom, in place of −0.0066.", "In its projected form, r²SCAN sees the spin density only along the direction that is being tested, so a tilt of the spins away from that direction has no exchange field.", "The finest k-mesh has 2,304 points. The directions' energies are summed on it by tetrahedra, which have no smearing but converge more slowly with the k-mesh. The density, the spin and orbital moments and the elements' shares have a Gaussian smearing of 0.1 eV. The PAW data and the cutoff, of 528 eV, are the defaults of the DFT code."]}, "run_times": {"this_property": ["r²SCAN single point (12 atoms, 288 k-points, spin-polarised): 33 s on 8 vCPUs (Intel Xeon).", "NumPy and SciPy, dipolar sum over the spin density: 4 s on 8 vCPUs (Intel Xeon).", "r²SCAN single point with force-theorem magnetic anisotropy, continued from the converged state (12 atoms, 288 k-points, 2,304-point k-mesh for the non-self-consistent bands, spin-polarised): 5.7 min on 8 vCPUs (Intel Xeon).", "Together these used 50 vCPU-minutes."]}}